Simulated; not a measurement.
{"formula": "YbFe4Al8", "space_group": "I4/mmm", "property": "plasma frequency and Fermi velocity", "method": {"name": "r²SCAN", "program": "The DFT code and BoltzTraP2 26.3.1", "known_error": "In our tests on 28 metals, its plasma frequencies missed the measured ones by 13% in the median and were mostly too high, most of all in the magnets Fe and FeSn, at 1.7 and 2.6 times the measured."}, "notes": ["BoltzTraP2 interpolated the bands from 714 irreducible k-points. The sums over the Fermi surface are at 300 K, without spin–orbit coupling. The plasma frequency is Drude's, unscreened. All electrons are taken to have one mean free path λ, which isn't calculated. Correlations that make electrons heavier are left out.", "These are the figures of the magnetic order that is given, and can change much with that order.", "The remaining notes are on the crystal's structure and ground state.", "r²SCAN binds trivalent Yb too weakly, by about 0.6 eV for each Yb atom beyond its usual error, and divalent YbCl₂ by 0.4, in our tests against measurement. It also puts Yb's filled 4f levels too high, which narrows the gap of a compound of divalent Yb or closes it.", "r²SCAN can give a metal moments that are too large, or that the real one lacks, and can choose the wrong order."], "values": {"plasma_frequency_eV": 3.65, "rms_fermi_velocity_1e5_m_per_s": 3.82, "resistivity_times_mean_free_path_1e-16_ohm_m2": 16.3, "lowest_plasma_frequency_eV": 2.91, "highest_plasma_frequency_eV": 3.97, "resistivity_times_mean_free_path_along_best_axis_1e-16_ohm_m2": 13.9, "resistivity_times_mean_free_path_along_worst_axis_1e-16_ohm_m2": 24.7, "spin_polarisation_of_current_percent": 21}, "structure": {"cell": {"a": 8.706, "c": 4.998}, "sites": [["Yb", "2a", 0, 0, 0], ["Fe", "8f", 0.25, 0.25, 0.25], ["Al", "8i", 0.3394, 0, 0], ["Al", "8j", 0.277, 0.5, 0]], "relaxed_in": "r²SCAN", "starting_structure": "a calculated one from the Materials Project"}, "ground_state": {"method": "r²SCAN", "program": "dft", "energy_above_hull_meV_per_atom": 0, "magnetic_order": "ferromagnetic"}, "notes_on_the_results": {"notes": ["The plasma frequency is 3.97 eV in the ab plane and 2.91 along c, with a root mean square of 3.65.", "The resistivity times λ is 13.9 × 10⁻¹⁶ Ω m² in the ab plane and 24.7 along c, with a harmonic mean of 16.3.", "The mean plasma frequency is 2.84 eV for the majority spin and 2.30 eV for the minority spin, which add in squares. In these sums the two spins have 0.14 and 0.37 states per eV and atom, with root-mean-square velocities of 5.70 and 2.82 × 10⁵ m/s. With one relaxation time, the current's spin polarisation is 21%, in favour of the majority spin.", "The remaining notes are on the crystal's structure and ground state.", "Spin–orbit coupling takes the ground state's density of states at the Fermi level from 0.54 to 0.68 per eV per atom."]}, "run_times": {"this_property": ["r²SCAN single point with band energies, 8 runs (13 atoms, 640 k-points, spin-polarised): from 48 s (bands at 51 k-points) to 94 s (bands at 357 k-points) on 16 vCPUs (AMD EPYC), summing to 10 min.", "BoltzTraP2, band interpolation and Boltzmann transport, 4 runs (13 atoms): from 8 s (21 bands, 51 irreducible k-points) to 15 s (23 bands, 714 irreducible k-points) on 4 vCPUs (AMD EPYC), summing to 46 s.", "Together these used 2.7 vCPU-hours."]}}